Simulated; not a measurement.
{"formula": "Ba2Pd3PtSn4", "space_group": "P-4m2", "property": "relaxed structure and formation energy", "method": {"name": "r²SCAN", "program": "our DFT code", "known_error": "On alloys and other crystals with few anions or none in our tests, it missed measured formation enthalpies by 0.05 eV per atom and volumes by 1.5% on average. Its competing phases and elements may have used any of our builds. Put on one zero, their energies agreed within 0.13 meV per atom in nine of ten, but about one magnetic run in fifty ended in another state."}, "notes": ["A learned potential took the relaxation's first steps, and DFT finished it. No distortion of lower symmetry was looked for, except any that an order of spins or orbitals brings, so the crystal may be unstable against one.", "The values with spin–orbit coupling rest on a further run, with no atom moved. All the others leave it out. In our tests on six compounds, our DFT code and VASP differed by 0.01 eV per atom on average in the coupling's effect on the formation energy.", "The hull is built from a list of measured and predicted phases of these elements, in the same method. Most of those were relaxed by a learned potential and then loosely by DFT, which in a few left the potential's cell as it was.", "In our tests the cohesive energies of 22 transition metals missed by 0.4 eV per atom on average, and a compound carries its elements' errors in proportion.", "The states at the Fermi level are averaged over about 0.1 eV.", "A label such as Pd1 counts that element's sites, in the structure's order.", "The formation energy is relative to bcc Ba, fcc Pd (ferromagnetic in r²SCAN, unlike the real metal; the moments lower that metal by about 10 meV per Pd atom), fcc Pt and grey Sn.", "Our list of phases has no other structure of this formula, so none was compared.", "r²SCAN puts grey tin, the reference for Sn, about 0.1 eV per atom too far below white tin, the metal (against the real difference in Mehl et al., arXiv:2010.07168). So a metal's formation energy can be about 0.1 eV too high for each Sn atom, as our fit to measured intermetallics also finds, with a wide scatter. That changes its energy above the hull only where elemental Sn is a competing phase."], "structure": {"cell": {"a": 4.741, "c": 10.899}, "sites": [["Ba", "2g", 0, 0.5, 0.2467], ["Pd", "1a", 0, 0, 0], ["Pd", "2g", 0, 0.5, 0.6286], ["Pt", "1b", 0.5, 0.5, 0], ["Sn", "1c", 0.5, 0.5, 0.5], ["Sn", "1d", 0, 0, 0.5], ["Sn", "2g", 0, 0.5, 0.8823]], "relaxed_in": "r²SCAN", "before_relaxation": {"source": "a calculated one from the Alexandria database", "space_group": "P-4m2", "cell": {"a": 4.765, "c": 11.017}, "sites": [["Ba", "2g", 0, 0.5, 0.2466], ["Pd", "1a", 0, 0, 0], ["Pd", "2g", 0, 0.5, 0.6299], ["Pt", "1b", 0.5, 0.5, 0], ["Sn", "1c", 0.5, 0.5, 0.5], ["Sn", "1d", 0, 0, 0.5], ["Sn", "2g", 0, 0.5, 0.8819]]}}, "values": {"formation_energy_eV_per_atom": -0.77, "energy_above_hull_meV_per_atom": 20, "cohesive_energy_eV_per_atom": 4.28, "band_gap_eV": 0.0, "states_at_fermi_level_per_eV_per_atom": 0.52, "unenhanced_sommerfeld_coefficient_mJ_per_K2_per_mol_of_atoms": 1.23, "density_g_per_cm3": 8.57, "volume_Å3_per_atom": 24.5, "magnetic_order": "none", "formation_energy_with_spin_orbit_eV_per_atom": -0.759, "band_gap_with_spin_orbit_eV": 0.0, "states_at_fermi_level_with_spin_orbit_per_eV_per_atom": 0.53, "dimensions_of_bonding": 3, "is_polar": false, "nearest_neighbours_Å": {"Pd–Sn": 2.7, "Pt–Sn": 2.7, "Ba–Pd": 3.58}, "neighbours": {"Ba": "6 Pd (2 at 3.58 and 4 at 3.62 Å), 2 Pt at 3.58 Å and 8 Sn at 3.64 Å [1 more Sn at 3.97 Å]", "Pd1": "4 Sn at 2.70 Å, 4 Pt at 3.35 Å and 4 Ba at 3.58 Å", "Pd2": "5 Sn (4 at 2.75 and 1 at 2.77 Å) and 4 Ba at 3.62 Å", "Pt": "4 Sn at 2.70 Å, 4 Pd at 3.35 Å and 4 Ba at 3.58 Å", "Sn1 and Sn2": "4 Pd at 2.75 Å, 4 Sn at 3.35 Å and 4 Ba at 3.64 Å [distorted cuboctahedron]", "Sn3": "3 Pd (2 at 2.70 and 1 at 2.77 Å), 2 Pt at 2.70 Å and 4 Ba at 3.64 Å [1 more Ba at 3.97 Å]"}, "lowest_mixture_of_other_formulas": [{"formula": "BaPd2Sn2", "space_group": "P2_1/m", "share_of_atoms": 0.5, "formation_energy_eV_per_atom": -0.752, "structure_is_from": "OQMD"}, {"formula": "BaPdPtSn2", "space_group": "P4/nmm", "share_of_atoms": 0.5, "formation_energy_eV_per_atom": -0.829, "structure_is_by_analogy": true}], "energy_above_that_mixture_meV_per_atom": 20}, "notes_on_the_results": {"notes": ["No lower state came from starting with parallel spins."]}, "run_times": {"relaxation_and_ground_state": ["The learned potential PET-MAD, first guess at the structure, which DFT may not use (10 atoms): 16 s on 4 vCPUs (AMD EPYC).", "Our DFT code, r²SCAN single point, 5 runs (10 atoms): from 16 s (128 k-points, light settings) to 34 s (384 k-points) on 4 vCPUs (AMD EPYC), summing to 2.0 min.", "Our DFT code, r²SCAN relaxation, 2 runs (10 atoms, 5 steps): 13 s (192 k-points) and 20 s (384 k-points) on 16 vCPUs (AMD EPYC).", "Our DFT code, r²SCAN single point with band energies (10 atoms, 196 k-points, bands at 101 k-points): 16 s on 16 vCPUs (AMD EPYC).", "Our DFT code, r²SCAN single point with density of states (10 atoms, 72 k-points, 576-point k-mesh for the density of states): 31 s on 4 vCPUs (AMD EPYC).", "Our DFT code, r²SCAN+SOC single point with density of states (10 atoms, 72 k-points, 576-point k-mesh for the density of states): 32 s on 16 vCPUs (AMD EPYC).", "Together these used 33 vCPU-minutes."]}}